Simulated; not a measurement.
{"formula": "Zr6TiIn", "space_group": "P4/mmm", "property": "magnetic moments under pressure", "method": {"name": "r²SCAN, from cells of slightly less and more volume with the shape and atoms relaxed, at 0 K", "program": "dft", "known_error": "In our tests of r²SCAN on three strongly magnetic metals, the net moment's fall with pressure was within 12% of the measured one in two of them, but three times too small in YFe₂, and in 29 crystals whose d ln m/d ln V was 1 or more, another meta-GGA found no magnetic order in half, and typically differed by a factor of two in the rest."}, "caution": "The crystal's structure or ground state is in some doubt; see the notes after the results.", "structure": {"cell": {"a": 4.436, "c": 9.039}, "sites": [["Zr", "1a", 0, 0, 0], ["Zr", "1b", 0, 0, 0.5], ["Zr", "4i", 0, 0.5, 0.2442], ["Ti", "1c", 0.5, 0.5, 0], ["In", "1d", 0.5, 0.5, 0.5]], "relaxed_in": "r²SCAN", "starting_structure": "a calculated one from the Alexandria database"}, "values": {"log_moment_slope_with_log_volume": 5.17, "hydrostatic_bulk_modulus_GPa": 96.0}, "ground_state": {"method": "r²SCAN", "program": "dft", "energy_above_hull_meV_per_atom": 49, "magnetic_order": "antiferromagnetic"}, "notes_on_the_results": {"notes": ["With 2% less and more volume (steps of 0.02 in ln V), and the shape and atoms relaxed, in the same magnetic order, the pressure changes by +1.99 and −1.85 GPa, which is a bulk modulus of 96.0 GPa. Each 1% of volume changes a by 0.33% and c by 0.34%.", "The integral of the spin density's size, which is 0.19 μB per atom, changes by −9.91% when squeezed and by +10.76% when stretched, so d ln m/d ln V is 5.17.", "The remaining notes are on the crystal's structure and ground state.", "DFT often gives a metal weak moments that the real one lacks, so this one's may not be real.", "In its magnetic order, a distortion strains the crystal by up to 0.4%, which is averaged out in the structure that is given."]}, "run_times": {"this_property": ["r²SCAN relaxation in a fixed cell, 6 runs (16 atoms, 270 k-points, spin-polarised): from 67 s (3 steps) to 90 s (2 steps) on 16 vCPUs, summing to 7.9 min."]}}